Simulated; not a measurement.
{"material": "amorphous Hf₄₈Y₃₃Si₁₉ oxide", "nominal_atomic_percent": {"Hf": 16.93, "O": 64.73, "Si": 6.7, "Y": 11.64}, "how_its_cells_were_made": "The learned potential PET-MAD-S 1.6 cooled 6 melts of about 100 atoms (starting temperature 4300 to 4500 K) at 95 to 99 K/ps, with its pressure corrected to DFT's, to 45% of their starting temperature, and then to 300 K in a few ps. VASP, in r²SCAN+rVV10 without spin, then relaxed each glass's atoms and volume at 0 K. Springs kept the hot anions from pairing. So fast a quench leaves more disorder than a real glass has, and the composition may really crystallise or unmix.", "cell": "Number 6 of 6. One cell's values scatter about the glass's.", "atoms_in_the_cell": {"Hf": 17, "O": 64, "Si": 6, "Y": 12}, "structure": {"method": "A learned potential's quench, last relaxed in r²SCAN+rVV10 by our DFT code.", "cubic_cell_side_angstrom": 11.057, "positions_angstrom": {"Hf": [[2.01, 7.49, 9.83], [6.88, 6.76, 3.39], [0.27, 1.82, 10.02], [9.4, 8.1, 8.3], [1.95, 8.99, 3.93], [6.7, 9.58, 0.71], [0.41, 6.71, 1.98], [6.27, 4.6, 8.21], [9.16, 0.53, 2.61], [3.07, 10.43, 10.81], [10.45, 9.31, 0.69], [1.14, 1.04, 2.5], [5.8, 1.67, 9.79], [0.83, 5.92, 5.01], [5.49, 4.04, 4.92], [0.79, 10.0, 8.54], [1.71, 4.43, 0.09]], "O": [[2.61, 2.16, 3.41], [10.5, 2.04, 3.16], [8.72, 7.28, 6.43], [0.49, 7.94, 8.49], [8.55, 0.88, 6.57], [0.43, 8.71, 2.48], [7.97, 2.22, 2.62], [5.96, 2.33, 0.77], [1.3, 9.12, 11.01], [9.94, 9.64, 9.75], [6.52, 2.69, 5.95], [1.4, 2.43, 0.71], [1.7, 10.31, 6.78], [9.43, 6.31, 9.09], [1.58, 0.37, 9.83], [3.72, 6.89, 8.92], [10.12, 9.67, 7.04], [6.4, 11.05, 5.44], [4.3, 8.88, 7.01], [7.67, 5.32, 4.78], [5.2, 5.65, 3.6], [6.01, 8.05, 2.04], [5.42, 2.7, 3.23], [3.67, 3.38, 5.49], [6.53, 0.98, 7.99], [3.59, 8.69, 2.88], [10.05, 3.46, 9.39], [8.02, 4.77, 7.3], [8.67, 4.05, 0.49], [1.22, 5.66, 9.65], [10.42, 6.02, 3.54], [3.46, 10.17, 4.99], [9.31, 10.7, 4.3], [10.19, 5.22, 6.03], [0.17, 4.78, 1.3], [4.01, 1.14, 10.46], [7.4, 8.28, 10.52], [1.99, 6.64, 3.32], [6.87, 0.04, 10.39], [1.46, 2.14, 5.94], [4.79, 9.3, 10.85], [7.35, 3.15, 9.48], [8.03, 5.92, 2.08], [2.77, 0.16, 1.6], [10.05, 7.36, 0.64], [8.59, 9.91, 1.52], [9.23, 1.54, 10.61], [1.55, 3.18, 9.24], [10.78, 0.19, 1.32], [1.0, 10.83, 4.03], [10.78, 0.85, 8.27], [7.62, 9.19, 8.01], [2.73, 9.33, 9.04], [3.46, 4.41, 1.02], [1.76, 7.75, 5.52], [1.75, 5.35, 6.77], [4.84, 3.2, 8.68], [5.24, 5.32, 6.57], [2.12, 6.64, 0.67], [6.38, 6.11, 9.39], [1.4, 4.21, 4.25], [6.26, 0.22, 2.33], [6.79, 8.38, 4.55], [3.87, 0.54, 7.33]], "Si": [[8.76, 3.08, 10.3], [6.44, 1.88, 2.26], [3.38, 10.23, 6.64], [6.93, 1.19, 6.42], [2.25, 2.97, 4.77], [8.61, 5.67, 6.1]], "Y": [[3.81, 6.65, 2.08], [10.87, 0.48, 5.86], [9.48, 4.16, 2.57], [5.59, 8.28, 8.99], [3.76, 2.32, 1.43], [8.56, 0.12, 8.76], [5.29, 9.84, 3.85], [11.01, 4.93, 8.14], [8.14, 9.53, 5.79], [8.2, 6.26, 10.94], [3.01, 2.44, 7.69], [3.44, 6.76, 6.81]]}}, "density": {"method": "The volume that VASP's r²SCAN+rVV10 gave after the learned potential's quench.", "known_error": "It was 4% from the measured density (root mean square) in 45 oxide glasses and dense films.", "g_per_cm3": 6.5}, "thermal_conductivity": {"method": "Calculated by the harmonic theory of Allen and Feldman, in r²SCAN+rVV10 without spin, by our plane-wave PAW DFT code. That relaxed the cell's atoms again at its volume, to 0.003 eV/Å, and found its force constants by perturbation theory, at 500 eV and Γ. They were interpolated to 4×4×4 wavevectors, with the long-ranged forces of the Born charges. A mode's diffusivity sums its couplings to the others by the heat flux, and we gave that sum's delta function a Gaussian's standard deviation of 1.1 meV, which is four spacings of the lower half of the modes. The modes have Bose–Einstein statistics, and the structure is frozen at every temperature. Anharmonicity, the long free paths of sound waves, any electrons' heat and a film's interfaces are left out.", "known_error": "It usually reads low, and it failed its check on films. For about 55 bulk oxide glasses at room temperature, it gave a median 0.8 of the measured value, and 0.65 to 1.1 for eight in ten. About a quarter of those were measured as diffusivities, which we multiplied by our own heat capacities. For 19 oxide and nitride films the median was 0.8 too, but that range was 0.5 to 1.6, and it predicted the changes between one laboratory's films no better than assuming none. In–Zn and In–Ga–Zn oxides read 0.45 to 0.75, and no oxide of Hf or Zr could be checked. Other temperatures are nearly unchecked, and the cold values can be much lower still, as Si₃N₄'s was at 100 K.", "cautions": ["Some of these results are doubtful; see the notes after them."], "at_300_k_w_per_m_k": 0.699, "along_x_y_and_z_at_300_k_w_per_m_k": [0.698, 0.693, 0.705], "by_temperature_w_per_m_k": {"100 K": 0.371, "150 K": 0.499, "200 K": 0.59, "250 K": 0.654, "300 K": 0.699, "400 K": 0.756, "500 K": 0.787, "600 K": 0.807}, "notes_on_the_results": {"cautions": ["In this cell, some interpolated modes away from Γ are imaginary, and are left out."]}}, "dielectric_response": {"method": "Perturbation theory in r²SCAN+rVV10 by our DFT code, on a shifted 2×2×2 mesh, with the ions' part from the harmonic modes at Γ. One soft mode can dominate that part in a cell.", "known_error": "These weren't themselves checked against measurements. In 356 oxide cells both constants were a median 2% above those of a method in VASP, whose static constant erred by about 25% against measured oxides. That one was 1.6 to 1.8 times too high for five of nine films with much La or Zr, and only 0.4 to 0.6 of the four highest measured constants, those of Nb₂O₅, SrTa₂O₆, LaLuO₃ and a bismuth borate.", "electronic_dielectric_constant": 3.67, "static_dielectric_constant": 16.5, "mean_born_charges_e": {"Hf": 4.66, "O": -2.28, "Si": 3.51, "Y": 3.8}}, "run_times": ["r²SCAN+rVV10 relaxation, perturbation theory with a field and Allen–Feldman sums in our DFT code (99 atoms): 744 s on 16 vCPUs (AMD EPYC)."]}